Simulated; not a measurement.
{"formula": "BaCdSbF", "space_group": "P4/nmm", "property": "surface energy and band edges", "of": {"face": "(1 0 1)", "termination": "Sb, with CdF at 0.78 Å beneath it as cut"}, "method": {"name": "r²SCAN+rVV10 on a slab, with HSE06 for the band edges that are marked so", "program": "dft", "known_error": "In our tests on ten faces, ionisation energies were on average 0.4 eV off in HSE06 and 0.8 in r²SCAN, and up to 1.1 and 1.7 too low (MgO), and seven faces' affinities 0.3 and 0.4 eV off on average, and up to 0.9 and 1.2; the surface energy is untested."}, "notes": ["The band edges are the crystal's own, and leave out the face's states in the gap.", "The cut breaks 8.1 Ba–Sb (3.65 Å), 4.1 Ba–F (2.67 Å) and 4.1 Cd–Sb (2.93 Å) bonds per nm², besides 4.1 Cd–Cd (3.25 Å) contacts, for the two new faces together.", "The slab is bare and stoichiometric. A learned potential (PET-OMat) chose its cut and starting positions, from which r²SCAN+rVV10 relaxed it, with its middle held. A reconstruction may have been missed.", "The remaining notes are on the crystal's structure and ground state.", "Without spin–orbit coupling, a narrow gap in r²SCAN+rVV10 of a compound of Sb, Te, Hg or Tl can be too wide as well as too narrow.", "With spin–orbit coupling a gap in r²SCAN+rVV10 is usually too narrow, so it needn't be nearer the real one than the gap without."], "values": {"surface_energy_J_per_m2": 0.68, "ionisation_energy_eV": 4.3, "electron_affinity_eV": 3.74, "ionisation_energy_hse06_eV": 4.4, "electron_affinity_hse06_eV": 3.53, "gap_at_face_eV": 0.4, "filled_surface_states_above_valence_top_eV": 0.17, "tensile_surface_stress_averaged_over_directions_N_per_m": 0.4, "outer_atoms_move_out_from_slab_middle_A": {"Sb": 0.08}}, "structure": {"origin_choice": 2, "cell": {"a": 4.595, "c": 9.659}, "sites": [["Ba", "2c", 0.25, 0.25, 0.3601], ["Cd", "2a", 0.75, 0.25, 0], ["Sb", "2c", 0.25, 0.25, 0.8126], ["F", "2b", 0.75, 0.25, 0.5]], "relaxed_in": "r²SCAN+rVV10", "starting_structure": "a measured one from the Crystallography Open Database", "slab": {"atoms": 40, "thickness_A": 20.7, "surface_cell": {"a": 4.6, "b": 10.7, "gamma": 90.0}}}, "ground_state": {"method": "r²SCAN+rVV10", "program": "dft", "energy_above_hull_meV_per_atom": 0, "magnetic_order": "none"}, "notes_on_the_results": {"notes": ["The values leave out spin–orbit coupling, which takes the crystal's gap from 0.56 to 0.36 eV, and can move both band edges.", "Another cut of this face gives 0.66 J/m²."]}, "run_times": {"this_property": ["The learned potential PET-OMat, first guess at the structure, which DFT may not use (8 atoms): 14 s on 4 vCPUs (Intel Xeon).", "The learned potential PET-OMat, screening and relaxations of candidate slabs, 3 runs (at most 128 atoms): from 25 s (1 face) to 2.9 min (12 faces) on 16 vCPUs, summing to 4.0 min.", "r²SCAN+rVV10 relaxation in a fixed cell (32 atoms, 10 k-points, cell with vacuum, 5 steps): 2.0 min on 4 vCPUs (Intel Xeon Platinum 8375C).", "r²SCAN+rVV10 relaxation in a fixed cell (48 atoms, 10 k-points, cell with vacuum, 5 steps): 53 s on 16 vCPUs (AMD EPYC).", "r²SCAN+rVV10 single point, 4 runs: from 9 s (8 atoms, 189 k-points) to 2.9 min (48 atoms, 21 k-points, cell with vacuum) on 4 vCPUs, summing to 5.6 min.", "r²SCAN+rVV10 single point with band energies, 4 runs (21 k-points, bands at 18 k-points, cell with vacuum): from 43 s (40 atoms) to 74 s (48 atoms) on 16 vCPUs (AMD EPYC), summing to 4.0 min.", "r²SCAN+rVV10 single point with band energies (8 atoms, 72 k-points, bands at 1 k-point): 9 s on 4 vCPUs (AMD EPYC).", "HSE06 single point (8 atoms, 72 k-points): 14 s on 16 vCPUs (AMD EPYC).", "r²SCAN+rVV10 single point, 7 runs (cell with vacuum): from 14 s to 50 s (both of those: 24 atoms, 21 k-points) on 16 vCPUs, summing to 3.0 min.", "r²SCAN+rVV10 single point, 4 runs: from 12 s (8 atoms, 168 k-points) to 36 s (24 atoms, 8 k-points, cell with vacuum) on 4 vCPUs, summing to 1.9 min.", "HSE06 single point, 4 runs (8 k-points, cell with vacuum): from 52 s (24 atoms) to 2.0 min (32 atoms) on 16 vCPUs (AMD EPYC), summing to 5.3 min.", "r²SCAN+rVV10 relaxation in a fixed cell, 6 runs (15 k-points, cell with vacuum): from 24 s (24 atoms, 7 steps) to 1.9 min (40 atoms, 5 steps) on 16 vCPUs, summing to 4.5 min.", "r²SCAN+rVV10 single point with band energies (8 atoms, 147 k-points, bands at 1 k-point): 5 s on 4 vCPUs (Intel Xeon 6975P-C).", "Together these used 6.5 vCPU-hours.", "These runs were for 4 cuts of its faces together."]}}